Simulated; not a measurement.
{"formula": "EuOsRhB2", "space_group": "F222", "property": "plasma frequency and Fermi velocity", "method": {"name": "r²SCAN", "program": "The DFT code and BoltzTraP2 26.3.1", "known_error": "In our tests on 28 metals, its plasma frequencies missed the measured ones by 13% in the median and were mostly too high, most of all in the magnets Fe and FeSn, at 1.7 and 2.6 times the measured."}, "notes": ["BoltzTraP2 interpolated the bands from 240 irreducible k-points. The sums over the Fermi surface are at 300 K, without spin–orbit coupling. The plasma frequency is Drude's, unscreened. All electrons are taken to have one mean free path λ, which isn't calculated. Correlations that make electrons heavier are left out.", "These are the figures of the magnetic order that is given, and can change much with that order.", "The remaining notes are on the crystal's structure and ground state.", "r²SCAN puts Eu's filled 4f levels too high, which narrows the gap of a compound of divalent Eu or closes it, and its volume can be 5% too small. It also binds trivalent Eu too weakly, by about 0.6 eV for each Eu atom beyond its usual error, in our test against measurement.", "r²SCAN can choose the wrong magnetic order in a metal."], "values": {"plasma_frequency_eV": 2.52, "rms_fermi_velocity_1e5_m_per_s": 2.14, "resistivity_times_mean_free_path_1e-16_ohm_m2": 24.3, "lowest_plasma_frequency_eV": 1.74, "highest_plasma_frequency_eV": 3.0, "resistivity_times_mean_free_path_along_best_axis_1e-16_ohm_m2": 20.1, "resistivity_times_mean_free_path_along_worst_axis_1e-16_ohm_m2": 32.7, "spin_polarisation_of_current_percent": -49}, "structure": {"cell": {"a": 6.317, "b": 9.244, "c": 10.258}, "sites": [["Eu", "4a", 0, 0, 0], ["Eu", "4c", 0.25, 0.25, 0.25], ["Os", "8g", 0, 0, 0.3651], ["Rh", "8h", 0.25, 0.25, 0.6168], ["B", "8f", 0, 0.3285, 0], ["B", "8i", 0.25, 0.5625, 0.25]], "relaxed_in": "r²SCAN", "starting_structure": "a guess, made by putting other elements into another crystal's structure, and relaxing or resizing it with learned potentials"}, "ground_state": {"method": "r²SCAN", "program": "dft", "energy_above_hull_meV_per_atom": 0, "magnetic_order": "ferromagnetic"}, "notes_on_the_results": {"notes": ["The plasma frequency is 3.00 eV along b, 2.66 along c and 1.74 along a, with a root mean square of 2.52.", "The resistivity times λ is 20.1 × 10⁻¹⁶ Ω m² along b, 23.1 along c and 32.7 along a, with a harmonic mean of 24.3.", "The mean plasma frequency is 1.28 eV for the majority spin and 2.18 eV for the minority spin, which add in squares. In these sums the two spins have 0.70 and 0.10 states per eV and atom, with root-mean-square velocities of 1.16 and 5.18 × 10⁵ m/s. With one relaxation time, the current's spin polarisation is 49%, in favour of the minority spin.", "The remaining notes are on the crystal's structure and ground state.", "Spin–orbit coupling takes the ground state's density of states at the Fermi level from 0.74 to 0.89 per eV per atom."]}, "run_times": {"this_property": ["r²SCAN single point with band energies, 3 runs (10 atoms, 576 k-points, spin-polarised): from 14 s (bands at 99 k-points) to 30 s (bands at 320 k-points) on 16 vCPUs (AMD EPYC), summing to 66 s.", "BoltzTraP2, band interpolation and Boltzmann transport, 2 runs (10 atoms, 21 bands): 10 s (99 irreducible k-points) and 11 s (240 irreducible k-points) on 4 vCPUs (AMD EPYC).", "Together these used 19 vCPU-minutes."]}}